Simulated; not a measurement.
{"formula": "TiCu2P2", "space_group": "P-3m1", "property": "optical response and colour of a metal", "method": {"name": "r²SCAN", "program": "dft", "known_error": "In our tests on 21 metals, its reflectance near 633 nm missed the measured one by 4 percentage points in the median, but by 19 to 28 in copper, TiN and AuAl₂, and in an earlier test by 38 in VN."}, "notes": ["The spectrum is that of independent particles, without local fields or spin–orbit coupling. The free electrons' damping isn't calculated, but taken as 0.1 eV. The transitions between bands are smeared by 0.1 eV, and their lifetimes, which would smooth peaks and dips, are left out.", "A reflectance is a flat surface's at normal incidence, and the colour is that of its mirror reflection in daylight. They and ε are means over polarisations. The film is free-standing and has that mean ε, and the sunlight is AM1.5G. The sphere is far smaller than the wavelength, and a value for a range is a mean over photon energy.", "r²SCAN puts the filled d bands of Cu too high, so any transitions from them begin too low, in a true metal by some tenths of an eV.", "The lowest plasmon is taken as the first energy at which ε₁ rises through zero with an ε₂ under 2, or under 5 if that zero is sharp. The strongest peak of energy loss can lie far higher. Over 8 eV ε₁ often grazes zero, so the plasmon can be many eV wide, and another zero could have counted. Its energy hasn't been tested against measurement."], "values": {"unscreened_plasma_energy_of_free_electrons_eV": 2.48, "least_unscreened_plasma_energy_over_polarisations_eV": 2.18, "polarisation_of_plasmon_and_onset": "along c", "lowest_plasmon_eV": 19.46, "interband_onset_eV": null, "reflectance_percent": {"450 nm": 55, "550 nm": 52, "633 nm": 52, "650 nm": 52}, "permittivity_at_633_nm": {"ε1": 7.0, "ε2": 23}, "interband_ε2": {"0.5 eV": 24, "0.75 eV": 33, "1 eV": 29, "1.25 eV": 26, "1.5 eV": 22, "2 eV": 22, "3 eV": 16, "5 eV": 7.4}, "colour_CIELAB": {"L*": 78, "a*": 0, "b*": -1, "C*": 1}, "sunlight_absorbed_by_an_opaque_piece_percent": 47, "daylight_through_a_10_nm_film_percent": 20, "width_of_hyperbolic_range_eV": 0.0, "absorption_of_a_small_sphere_in_water_um2_per_um3": {"400 to 700 nm": 13, "700 to 1350 nm": 4.4}, "mean_interband_ε2_from_800_to_2500_nm": 28}, "structure": {"cell": {"a": 3.703, "c": 6}, "sites": [["Ti", "1a", 0, 0, 0], ["Cu", "2d", "1/3", "2/3", 0.3656], ["P", "2d", "1/3", "2/3", 0.7627]], "relaxed_in": "r²SCAN", "starting_structure": "a calculated one, made by putting other elements into a structure from the Materials Project or the Crystallography Open Database and relaxing it with the learned potential PET-OMat"}, "ground_state": {"method": "r²SCAN", "program": "dft", "energy_above_hull_meV_per_atom": 0, "magnetic_order": "none"}, "notes_on_the_results": {"notes": ["The free electrons' plasma energy is 2.48 eV (2.2 across c and 3.0 along c). The plasmon is given for light polarised along c, where the crystal conducts best. That polarisation's ε₁ first rises through zero at 0.54 eV, but with an ε₂ of 30 that is too damped to count as a plasmon. The lowest zero that is sharp, or has little loss, is the plasmon at 19.46 eV.", "Up to 8 eV, the mean ε₂ of the transitions between bands has local peaks of 33 at 0.8 eV and 8.9 at 7.0 eV. For light polarised along c, the ε₂ of the transitions between bands is already over 1 at 0.3 eV, the lowest energy that is looked at, so no onset is given. A clear window, in which it stays under 1 just above the plasmon, is looked for only where the plasmon lies under 5 eV.", "At 633 nm, depending on the polarisation, it reflects 54% across c and 48% along c, a contrast of 6 points.", "The absorption of a small sphere of it in water has no strong, clear peak between 0.5 and 5 eV, but rises to 51 μm² per μm³ by 5 eV. The sphere's plasmon needs ε₁ near −3.5 and a small ε₂.", "From 5.49 eV to 6.17 eV, ε₁ is negative for one polarisation and positive for another, and that is the widest of several such stretches. But to count as hyperbolic it has to be larger in size than ε₂ in both, and no such range is 0.05 eV wide. Within that stretch it comes nearest at 6.00 eV, where ε is 2.7 + 7.6i across c and −0.66 + 6.6i along c."]}, "run_times": {"this_property": ["r²SCAN single point with independent-particle optics (5 atoms, 972 k-points, 28 empty bands, k·p interpolation between the k-points): 4.0 min on 4 vCPUs (AMD EPYC)."]}}